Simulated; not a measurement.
{"formula": "C13H21NO2", "space_group": "P-1", "property": "relaxed structure and formation energy", "method": {"name": "r²SCAN+rVV10", "program": "dft", "known_error": "On molecular and organic crystals with hydrogen in our tests, none with a Hubbard U, it put 14 formation energies 0.1 eV per atom below their measured enthalpies, and made volumes 5% too small, on average. Its competing phases and elements may have used any of our builds. Put on one zero, their energies agreed within 0.13 meV per atom in nine of ten, but about one magnetic run in fifty ended in another state."}, "notes": ["The hull is built from a list of measured and predicted phases of these elements, in the same method. Most of those were relaxed by a learned potential and then loosely by DFT, which in a few left the potential's cell as it was.", "The formation energy leaves out zero-point energy, which matters with so much hydrogen, and in our tests those of compounds rich in N–H bonds lay 0.06 to 0.19 eV per atom below their measured enthalpies.", "The cohesive energy is relative to free atoms, and not to free molecules.", "An organic compound can lie far above the hull and still keep, since its bonds change only over high barriers.", "The groups are judged by their atoms' distances, and leave out bonds to metals.", "A label such as C1 counts that element's sites, in the structure's order.", "The formation energy is relative to graphite, H₂ molecules, O₂ molecules and N₂ molecules.", "Our list of phases has no other structure of this formula, so none was compared.", "In a crystal of molecules, the gap in r²SCAN+rVV10 was typically 35 to 45% narrower than by G₀W₀ in our tests."], "values": {"formation_energy_eV_per_atom": -0.25, "energy_above_hull_meV_per_atom": 86, "cohesive_energy_eV_per_atom": 4.57, "band_gap_eV": 4.48, "gap_is_direct": false, "least_direct_gap_eV": 4.51, "density_g_per_cm3": 1.24, "volume_Å3_per_atom": 8.09, "magnetic_order": "none", "covalent_groups_of_non_metals_per_formula_unit": {"C6H11O2": 1, "C7H10N": 1}, "dimensions_of_bonding": 0, "is_polar": false, "nearest_neighbours_Å": {"H–N": 1.04, "C–H": 1.08, "C–O": 1.26, "C–C": 1.39}, "neighbours": {"C1, C3, C5 and C7": "2 H at 1.09 to 1.10 Å (106 to 107° apart) and 2 C at 1.51 to 1.53 Å (C–C–C 111 to 113°)", "C2, C4, C9, C10 and C11": "1 H at 1.08 to 1.09 Å and 2 C at 1.39 to 1.40 Å (C–C–C 119 to 121°)", "C6": "3 C (1 at 1.39, 1 at 1.40 and 1 at 1.51 Å)", "C8": "2 O at 1.26 and 1.28 Å (123° apart) and 1 C at 1.51 Å", "C12": "2 H at 1.09 and 1.10 Å (107° apart), 1 N at 1.48 Å and 1 C at 1.51 Å (N–C–C 114°)", "C13": "3 H (2 at 1.09 and 1 at 1.10 Å) and 1 C at 1.52 Å", "H1, H2, H3, H4, H5, H6, H8, H9, H10, H12, H13, H14, H15, H16, H17, H19, H20 and H21": "1 C at 1.08 to 1.10 Å", "H7 and H18": "1 N at 1.05 to 1.06 Å, facing 1 O at 1.63 to 1.71 Å (N–H···O 168 to 172°)", "H11": "1 N at 1.04 Å, facing 1 O at 1.77 Å (N–H···O 172°)", "O1 and O2": "1 C at 1.26 to 1.28 Å", "N": "3 H (1 at 1.04, 1 at 1.05 and 1 at 1.06 Å) and 1 C at 1.48 Å"}, "lowest_mixture_of_other_formulas": [{"formula": "CH4", "space_group": "I-43m", "share_of_atoms": 0.473, "formation_energy_eV_per_atom": -0.258, "structure_is_from": "the Materials Project"}, {"formula": "C", "share_of_atoms": 0.257}, {"formula": "NH3·H2O", "space_group": "Pbca", "share_of_atoms": 0.189, "formation_energy_eV_per_atom": -0.675}, {"formula": "H2O", "space_group": "R-3", "share_of_atoms": 0.081, "formation_energy_eV_per_atom": -1.067, "structure_is_from": "the Materials Project"}], "energy_above_that_mixture_meV_per_atom": 86}, "structure": {"cell": {"a": 5.686, "b": 7.427, "c": 14.694, "alpha": 96.86, "beta": 90.53, "gamma": 103.53}, "sites": [["C", "2i", 0.0028, 0.4519, 0.1411], ["C", "2i", 0.0581, 0.9848, 0.6318], ["C", "2i", 0.0522, 0.5331, 0.7571], ["C", "2i", 0.0752, 0.0106, 0.187], ["C", "2i", 0.1258, 0.5877, 0.404], ["C", "2i", 0.1584, 0.0814, 0.7936], ["C", "2i", 0.1648, 0.5833, 0.3016], ["C", "2i", 0.2069, 0.666, 0.9198], ["C", "2i", 0.2231, 0.0768, 0.702], ["C", "2i", 0.1754, 0.1059, 0.3481], ["C", "2i", 0.241, 0.1043, 0.2572], ["C", "2i", 0.3449, 0.1893, 0.8657], ["C", "2i", 0.3469, 0.697, 0.4626], ["H", "2i", 0.0299, 0.3527, 0.5789], ["H", "2i", 0.1133, 0.9826, 0.5613], ["H", "2i", 0.0461, 0.5916, 0.1189], ["H", "2i", 0.077, 0.4442, 0.4206], ["H", "2i", 0.1027, 0.6733, 0.7361], ["H", "2i", 0.132, 0.01, 0.1169], ["H", "2i", 0.1136, 0.1984, 0.9778], ["H", "2i", 0.1634, 0.3966, 0.1296], ["H", "2i", 0.2086, 0.4721, 0.7455], ["H", "2i", 0.206, 0.726, 0.2834], ["H", "2i", 0.2501, 0.02, 0.9689], ["H", "2i", 0.316, 0.6922, 0.5357], ["H", "2i", 0.3237, 0.5269, 0.2849], ["H", "2i", 0.304, 0.1789, 0.4028], ["H", "2i", 0.4048, 0.1464, 0.6859], ["H", "2i", 0.3795, 0.3393, 0.8614], ["H", "2i", 0.3931, 0.8439, 0.4511], ["H", "2i", 0.4091, 0.2379, 1.0097], ["H", "2i", 0.4204, 0.1774, 0.24], ["H", "2i", 0.5047, 0.6399, 0.4461], ["H", "2i", 0.5169, 0.1495, 0.8553], ["O", "2i", 0.1649, 0.7817, 0.9854], ["O", "2i", 0.416, 0.645, 0.9037], ["N", "2i", 0.2747, 0.1597, 0.9603]], "relaxed_in": "r²SCAN+rVV10", "before_relaxation": {"source": "a measured one from the Crystallography Open Database", "space_group": "P-1", "cell": {"a": 5.773, "b": 7.747, "c": 15.171, "alpha": 98.32, "beta": 90.64, "gamma": 105.64}, "sites": [["C", "2i", 0.0207, 0.453, 0.1382], ["C", "2i", 0.0234, 0.9717, 0.6411], ["C", "2i", 0.0387, 0.535, 0.7637], ["C", "2i", 0.0917, 0.0113, 0.1827], ["C", "2i", 0.1235, 0.589, 0.3963], ["C", "2i", 0.14, 0.0755, 0.7965], ["C", "2i", 0.1721, 0.584, 0.2976], ["C", "2i", 0.1883, 0.6651, 0.9239], ["C", "2i", 0.1957, 0.0664, 0.7075], ["C", "2i", 0.2059, 0.1149, 0.3377], ["C", "2i", 0.263, 0.1073, 0.25], ["C", "2i", 0.3337, 0.1866, 0.8657], ["C", "2i", 0.3384, 0.7031, 0.4571], ["H", "2i", 0.0158, 0.3614, 0.5912], ["H", "2i", 0.0634, 0.9663, 0.5804], ["H", "2i", 0.0665, 0.5766, 0.122], ["H", "2i", 0.08, 0.4635, 0.4102], ["H", "2i", 0.084, 0.6584, 0.7473], ["H", "2i", 0.1335, 0.0052, 0.1222], ["H", "2i", 0.1406, 0.1964, 0.9699], ["H", "2i", 0.161, 0.4029, 0.1296], ["H", "2i", 0.179, 0.4849, 0.755], ["H", "2i", 0.2103, 0.7091, 0.2834], ["H", "2i", 0.2598, 0.0476, 0.9641], ["H", "2i", 0.2975, 0.7008, 0.5195], ["H", "2i", 0.3151, 0.5385, 0.2856], ["H", "2i", 0.3237, 0.1795, 0.3836], ["H", "2i", 0.3532, 0.1256, 0.6921], ["H", "2i", 0.363, 0.3162, 0.8598], ["H", "2i", 0.3795, 0.8285, 0.4451], ["H", "2i", 0.402, 0.2383, 0.9944], ["H", "2i", 0.4204, 0.1679, 0.235], ["H", "2i", 0.4765, 0.6536, 0.4459], ["H", "2i", 0.4847, 0.1528, 0.8527], ["O", "2i", 0.1542, 0.789, 0.9821], ["O", "2i", 0.3887, 0.6342, 0.9147], ["N", "2i", 0.2789, 0.1652, 0.957]]}}, "measured": ["Measured at 180 K: a = 5.773 Å, b = 7.747 Å, c = 15.171 Å, α = 98.32°, β = 90.64° and γ = 105.64° (Wood and Clarke, Acta Crystallographica E, 2012; COD 2236492). The relaxed volume is 7.3% smaller. In the measured cell, the relaxed fractional coordinates put every atom but H within 0.26 Å of its measured place, and every H within 0.42 Å. A measured place of H is often rough, above all where it was found with X-rays, which hardly see H and put it too near the atom that it is bonded to."], "notes_on_the_results": {"notes": ["DFT reaches this structure both by itself and after a learned potential has taken the relaxation's first steps. No distortion of lower symmetry was looked for, except any that an order of spins or orbitals brings, so the crystal may be unstable against one.", "Its volume ends 7% smaller than in the measured structure from which it began. The calculation leaves out thermal and zero-point expansion.", "The strongest bonds, judged by their lengths, form separate C₆H₁₁O₂ and C₇H₁₀N groups, and the shortest contact between those is H–O at 1.63 Å. Between atoms other than H it is O–N at 2.69 Å.", "No moments survive from a start with parallel spins.", "The band gap is indirect, from the zone-boundary point k = (0.5, 0, 0) to the zone-boundary point k = (0.5, −0.5, 0). The least direct gap lies at a point near k = (−0.51, 0.25, 0.01). Here k is in the reciprocal axes of the conventional cell."]}, "run_times": {"relaxation_and_ground_state": ["The learned potential PET-MAD, first guess at the structure, which DFT may not use (74 atoms): 36 s on 4 vCPUs (Intel Xeon).", "r²SCAN+rVV10 single point, 2 runs (74 atoms, 18 k-points, spin-polarised): 9 to 18 s each on 16 vCPUs (AMD EPYC).", "r²SCAN+rVV10 relaxation, 4 runs (74 atoms): from 11 s (18 k-points, 2 steps) to 31 s (18 k-points, 13 steps) on 16 vCPUs (AMD EPYC), summing to 93 s.", "r²SCAN+rVV10 single point with band energies, 3 runs (74 atoms, 18 k-points): from 11 s (bands at 15 k-points) to 23 s (bands at 82 k-points) on 16 vCPUs, summing to 54 s.", "Together these used 49 vCPU-minutes."]}}